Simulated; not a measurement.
{"formula": "TaCoRh", "space_group": "P6_3/mmc", "property": "electric field gradients and quadrupole couplings", "method": {"name": "r²SCAN", "program": "dft", "known_error": "In our tests on 74 crystals, none a known magnet or with a U, 83 quadrupole couplings lay typically 10% from the measured ones, but small ones can be far off, and in four salts with nearly degenerate d orbitals Fe's Mössbauer splittings were mostly 1.6 to 3 times too large."}, "notes": ["The gradients are for atoms at rest. Vzz is the tensor's principal value of largest size. A coupling is the size of eQVzz/h, for the isotope's tabulated quadrupole moment Q (Stone, IAEA, INDC(NDS)-0833, 2021).", "Spin–orbit coupling is left out, which can move the gradients at and beside Ta. In our tests it moved some heavy elements' by next to nothing, and Bi's in Bi₂Se₃ by over half.", "The gradients are those of the magnetic state, whose order, uneven filling of the orbitals or slight distortion can give a site a gradient or an asymmetry that the structure's symmetry forbids. Where it makes a site's atoms differ, the largest is given. An NQR line leaves out the hyperfine field of that order, which would split it.", "The remaining notes are on the crystal's structure and ground state.", "r²SCAN puts the magnetic metals Cr, Fe and Co too low in energy beside many of their compounds, so one that has been made can seem unstable, most of all where that element is among its competing phases.", "r²SCAN can give a metal moments that are too large, or that the real one lacks, and can choose the wrong order."], "caution": "Some of these results are doubtful; see the notes after them.", "structure": {"cell": {"a": 4.243, "c": 5.296}, "sites": [["Ta", "2c", "1/3", "2/3", 0.25], ["Co", "2d", "1/3", "2/3", 0.75], ["Rh", "2a", 0, 0, 0]], "relaxed_in": "r²SCAN", "starting_structure": "a calculated one from the Alexandria database"}, "values": {"sites": {"Ta": {"Vzz_1e21_V_per_m2": 12.1, "asymmetry": 0.0, "isotope": "181Ta", "quadrupole_coupling_size_MHz": 926, "highest_NQR_line_MHz": 198}, "Co": {"Vzz_1e21_V_per_m2": 6.61, "asymmetry": 0.0, "Vzz_axis": "along c (towards a neighbouring Ta)", "isotope": "59Co", "quadrupole_coupling_size_MHz": 67.2, "highest_NQR_line_MHz": 14.4}, "Rh": {"Vzz_1e21_V_per_m2": -4.16, "asymmetry": 0.0}}}, "ground_state": {"method": "r²SCAN", "program": "dft", "energy_above_hull_meV_per_atom": 50, "magnetic_order": "antiferromagnetic"}, "notes_on_the_results": {"notes": ["By Löwdin's projections, Co's d orbitals hold 7.87 electrons, and dxy + dx²−y² − (dxz + dyz)/2 − dz² is +0.16, with z along the axis of Vzz. These counts move charge from anions to cations, so they compare only between sites with like neighbours, and to about 0.03 electron. A positive imbalance makes Vzz more positive, but uneven p orbitals, which aren't counted, often outweigh it.", "At Ta and Rh, a coarser mesh of k-points may change the gradient by up to a quarter, or by 0.04 × 10²¹ V/m² where it is small."]}, "run_times": {"this_property": ["r²SCAN single point with electric field gradients (6 atoms, 5,776 k-points, spin-polarised): 81 s on 16 vCPUs (AMD EPYC).", "r²SCAN single point with electric field gradients (6 atoms, 2,700 k-points, spin-polarised): 2.6 min on 4 vCPUs (AMD EPYC).", "r²SCAN single point (6 atoms, 1,440 k-points, spin-polarised): 1.7 min on 4 vCPUs (AMD EPYC).", "Together these used 39 vCPU-minutes."]}}